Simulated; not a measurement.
{"formula": "LaCuBi2", "space_group": "P4/nmm", "property": "Bader charges", "method": {"name": "r²SCAN+rVV10, with Bader's analysis of the density", "program": "our DFT code", "known_error": "In our tests on over 100 crystals, our DFT code's and VASP's mean charges of an element differed by 0.01 e in the median, and by about 0.3 e at most, in perchlorates, where our DFT code's match a calculation with all the electrons."}, "notes": ["Sites are numbered by element in the order of the structure's list, and are given only where an element's atoms differ by 0.05 e or more.", "A Bader charge is not an oxidation state: in a salt it's usually smaller, and in an alloy it also counts how the atoms share the space.", "Our own script averages the atoms' charges, and gives any maximum of the density on a bond between two like atoms of a non-metal or metalloid to those atoms.", "Electrons between the atoms, as in an electride, count as an atom's unless the density has a maximum there.", "The values leave out spin–orbit coupling."], "structure": {"origin_choice": 2, "cell": {"a": 4.564, "c": 10.128}, "sites": [["La", "2c", 0.25, 0.25, 0.2386], ["Cu", "2a", 0.75, 0.25, 0], ["Bi", "2b", 0.75, 0.25, 0.5], ["Bi", "2c", 0.25, 0.25, 0.8495]], "relaxed_in": "r²SCAN+rVV10", "starting_structure": "a calculated one from the Open Quantum Materials Database"}, "values": {"mean_charges_e": {"La": 1.46, "Cu": -0.18, "Bi": -0.64}, "charges_of_unlike_sites_e": {"Bi1": -0.55, "Bi2": -0.73}, "mean_basin_volumes_Å3": {"La": 23.3, "Cu": 16.0, "Bi": 33.1}}, "ground_state": {"method": "r²SCAN+rVV10", "program": "our DFT code", "energy_above_hull_meV_per_atom": 14, "magnetic_order": "none"}, "run_times": {"this_property": ["Our DFT code, r²SCAN+rVV10 single point with Bader charges (8 atoms, 432 k-points): 28 s on 4 vCPUs (AMD EPYC)."]}}